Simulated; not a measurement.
{"material": "amorphous SiO₂/largely crystalline HfO₂ with an oxide layer of 50% V and 50% Y, at 3.6×10¹⁴ cations/cm²", "family": "thinner and thicker dipole layers between amorphous silica and largely crystalline hafnia", "design": {"dopant": "V", "codopant": "Y", "share": 50, "cations": 4}, "added_cations_1e14_per_cm2": {"V": 1.81, "Y": 1.81}, "method": "Learned potentials made this structure. NEP89 quenched the two films, and PET-MAD relaxed them, and then, with every mass set to 25 u, melted the middle of the stack at 5000 K, held it at 3200 K for 4.5 ps, cooled it to 1400 K in 9 ps and then to 100 K, and relaxed it. r²SCAN at 500 eV (PAW, Γ point, dipole correction) then relaxed it for up to 12 steps, towards 0.12 eV/Å. Atoms tagged 0 stayed where the potentials put them, and those tagged 2 moved as one body. The undoped stacks' and crystalline oxides' values were calculated beforehand in the DFT code, with the same PAW files. A threshold shift is the vacuum step of a blank, which is the same stack with a layer of HfO₂, less this stack's. The blank's layer has as many cations as this one. What HSE06 adds to the blank is taken from a blank with eight. No cell was tested for whether bonds still join the silica to the hafnia.", "check_against_measurements": "At this dose the method failed its check. With La, Al and Y, mean shifts from the blank were 0.165 V off, where predicting no shift gives 0.166, though the three came out in the measured order. From the stack with no layer, which wasn't the check's zero, they were 0.05 V off. The measured values were interpolated or scaled from other doses, and the other elements and quantities are unchecked at this one. No measured shift was compared for V. Measured with Y alone, in other stacks: −0.14 V for 0.1 nm of its oxide, and −0.22 V for 0.7 nm (Zheng et al., IEEE Transactions on Electron Devices, 2022).", "limits": "There is no silicon channel, gate metal or fixed charge, and the layer was put at the interface by hand. The potentials have no explicit long-range electrostatics. PET-MAD's energies favour large dipoles more than r²SCAN's do, so it probably exaggerates differences between layers. The slab's free faces can set its gap. The melt's height is fixed by an assumed volume for each oxide, which the added thickness mostly repeats.", "note": "This is one small glass. Its step scatters from glass to glass by 0.6 to 1.2 V, depending on the layer, so only the mean of many is a prediction. A state's shares are as the DFT code divides it among the atoms, and another division would give other shares.", "zero_of_the_shifts": "The blank only adds HfO₂ to HfO₂, which should shift nothing, yet its vacuum step lies 0.21 ± 0.05 V from that of the stack with no layer, for an unknown cause. So the zero of these shifts is unsure by about that much, and those from the blank were mostly more negative than the measured ones. This layer's mean shift is negative from the blank and positive from the stack with no layer, so the calculation doesn't show which way it moves a threshold.", "threshold_shift_of_all_cells_V": {"mean": -0.202, "standard_error": 0.075, "cells": 128, "mean_from_the_stack_with_no_layer": 0.011}, "r2SCAN": {"vacuum_step_hafnia_less_silica_eV": -0.919, "slab_gap_eV": 2.727, "highest_filled_state_shares": {"O": 0.95, "Si": 0.0, "Hf": 0.05, "V": 0.0, "Y": 0.0}, "lowest_empty_state_shares": {"O": 0.28, "Si": 0.0, "Hf": 0.05, "V": 0.67, "Y": 0.0}, "threshold_shift_V": -0.469, "largest_force_left_eV_per_angstrom": 0.08, "dopants": {"V": {"effective_coordination_number": 3.92, "oxygen_bond_angstrom": 1.713, "share_of_its_oxygens_on_Si": 0.0, "share_of_its_oxygens_on_Hf": 0.88}, "Y": {"effective_coordination_number": 5.35, "oxygen_bond_angstrom": 2.26, "share_of_its_oxygens_on_Si": 0.09, "share_of_its_oxygens_on_Hf": 0.91}}, "Si_O_Si_bridges": 45, "oxygens_on_one_Si": 6, "O_O_bonds": 0}, "structure_from_the_learned_potentials": {"cell_angstrom": [10.5, 10.5, 28.0], "elements": "O O Si O Si O O O O O Si Si O O O O O O O Si O O Si O O O O O Si O O O O Si O Si O Si O O Si O O O Si O O O Si O Si Si Si Si Si O O O O O O O O O Si Si Si Si O Si O Si O O O Hf O O O O O O O Hf Hf O O O O O Hf Hf O O O O O O Hf Hf O O Hf O Hf O O Hf Hf O Hf Hf O O Hf O Hf O O Hf O O O O O O Hf O Hf O O Hf O O O Hf O Hf Hf O O Hf Hf O V O Y O O V O O Y O O O", "tags": "111011001000011111000100110010101011101010011011010000000011000001111111212212121112222111212211112111111221122112221222212122221122111211222112111111111111", "positions_angstrom": [[0.274, 4.222, 14.743], [10.193, 4.66, 9.41], [1.382, 0.695, 9.261], [2.556, 7.418, 8.626], [9.882, 2.81, 14.724], [6.812, 1.909, 12.84], [2.048, 0.667, 7.799], [3.734, 3.728, 5.866], [1.351, 9.63, 9.744], [0.396, 8.59, 7.582], [4.088, 7.032, 8.276], [5.14, 9.681, 6.747], [4.251, 5.845, 7.188], [4.111, 1.931, 12.422], [5.456, 10.397, 11.948], [8.081, 4.119, 12.354], [0.179, 7.307, 9.779], [0.71, 5.598, 11.619], [7.866, 5.01, 7.477], [4.957, 4.532, 6.55], [5.914, 10.472, 7.948], [8.239, 10.482, 9.202], [1.022, 4.642, 8.44], [4.654, 8.32, 7.486], [8.526, 2.014, 10.814], [6.39, 8.844, 10.067], [7.579, 8.41, 7.777], [7.849, 2.363, 8.216], [8.214, 2.483, 12.312], [9.134, 9.117, 5.705], [9.511, 2.152, 13.254], [1.551, 3.405, 7.528], [7.114, 4.248, 9.855], [1.189, 8.236, 8.93], [7.22, 8.541, 12.559], [10.136, 5.955, 10.447], [4.729, 7.931, 11.843], [7.139, 3.821, 8.296], [3.392, 5.729, 11.71], [9.204, 5.132, 5.334], [2.115, 4.901, 11.185], [6.347, 9.361, 5.671], [3.873, 10.435, 6.074], [2.207, 4.862, 9.544], [5.985, 8.936, 11.629], [7.524, 7.031, 5.59], [6.066, 5.697, 11.718], [1.582, 1.03, 12.659], [2.306, 0.413, 6.216], [2.39, 1.492, 10.252], [7.704, 5.474, 5.928], [7.001, 9.549, 8.772], [0.225, 5.644, 5.721], [2.143, 3.384, 5.986], [7.676, 8.526, 6.152], [5.615, 3.677, 7.767], [6.231, 4.824, 5.522], [2.024, 1.841, 5.482], [4.833, 6.536, 9.599], [10.401, 1.401, 9.123], [0.423, 7.21, 5.265], [0.58, 5.734, 7.315], [1.295, 9.807, 5.55], [1.266, 4.502, 5.157], [0.193, 8.676, 5.99], [4.734, 6.454, 11.212], [7.445, 5.075, 11.187], [8.778, 1.49, 9.304], [8.612, 6.175, 10.922], [5.398, 1.114, 12.993], [2.131, 3.477, 11.899], [2.593, 1.925, 11.818], [9.145, 6.889, 21.009], [9.867, 9.662, 13.576], [7.395, 9.642, 22.782], [5.648, 8.353, 22.402], [5.943, 6.381, 16.85], [2.15, 4.369, 20.819], [3.813, 7.082, 18.944], [3.899, 1.959, 22.841], [0.339, 5.765, 19.158], [10.413, 2.982, 18.604], [5.322, 0.668, 14.556], [9.152, 3.111, 22.407], [0.397, 0.525, 21.308], [5.653, 4.361, 20.822], [0.401, 1.959, 22.836], [0.241, 1.719, 15.482], [4.095, 5.168, 15.053], [2.993, 2.764, 15.141], [9.146, 8.354, 22.401], [3.722, 1.179, 15.996], [3.893, 9.644, 22.777], [7.397, 7.202, 22.829], [4.677, 7.753, 14.86], [2.669, 10.323, 14.838], [4.303, 9.618, 16.984], [6.513, 8.833, 18.194], [7.397, 5.77, 21.302], [8.684, 5.28, 14.957], [7.235, 0.759, 19.256], [2.385, 1.389, 17.464], [8.939, 1.453, 18.439], [8.903, 5.706, 16.876], [0.793, 0.276, 14.276], [3.894, 7.204, 22.828], [3.897, 4.399, 22.774], [2.099, 2.706, 18.794], [8.566, 8.306, 13.933], [0.393, 9.645, 22.773], [3.896, 5.772, 21.302], [7.646, 7.303, 17.621], [7.667, 3.167, 18.516], [7.401, 1.957, 22.843], [3.898, 0.525, 21.314], [0.399, 4.4, 22.77], [4.688, 9.004, 18.891], [5.651, 9.612, 20.824], [2.148, 6.892, 21.004], [5.652, 3.108, 22.409], [2.15, 1.64, 21.02], [2.157, 4.336, 17.547], [5.647, 6.886, 21.012], [8.503, 0.655, 16.78], [2.145, 9.615, 20.819], [9.15, 4.364, 20.819], [2.15, 3.111, 22.405], [5.65, 1.636, 21.027], [2.221, 4.496, 15.538], [0.135, 0.254, 18.896], [9.148, 1.64, 21.023], [7.399, 0.523, 21.315], [7.738, 8.4, 15.747], [5.452, 1.641, 17.047], [7.652, 5.977, 19.158], [2.146, 8.356, 22.398], [1.694, 8.406, 18.154], [5.708, 2.231, 18.9], [0.396, 5.774, 21.297], [7.402, 4.398, 22.777], [9.141, 9.615, 20.822], [9.117, 4.612, 18.665], [2.058, 6.349, 18.299], [0.398, 7.204, 22.824], [5.379, 6.286, 15.247], [0.561, 9.499, 16.13], [2.826, 8.489, 15.901], [8.472, 3.322, 15.29], [9.444, 8.333, 18.029], [0.268, 9.326, 17.802], [2.003, 6.486, 16.295], [9.601, 6.681, 13.955], [6.622, 10.294, 16.343], [3.984, 3.149, 19.114], [6.888, 5.94, 14.404], [4.25, 0.444, 19.287]]}, "structure_after_r2SCAN": {"cell_angstrom": [10.5, 10.5, 28.0], "elements": "O O Si O Si O O O O O Si Si O O O O O O O Si O O Si O O O O O Si O O O O Si O Si O Si O O Si O O O Si O O O Si O Si Si Si Si Si O O O O O O O O O Si Si Si Si O Si O Si O O O Hf O O O O O O O Hf Hf O O O O O Hf Hf O O O O O O Hf Hf O O Hf O Hf O O Hf Hf O Hf Hf O O Hf O Hf O O Hf O O O O O O Hf O Hf O O Hf O O O Hf O Hf Hf O O Hf Hf O V O Y O O V O O Y O O O", "tags": "111011001000011111000100110010101011101010011011010000000011000001111111212212121112222111212211112111111221122112221222212122221122111211222112111111111111", "positions_angstrom": [[-0.091, 4.178, 14.809], [10.202, 4.654, 9.424], [1.364, 0.692, 9.256], [2.556, 7.418, 8.626], [9.579, 2.745, 14.796], [6.655, 1.883, 12.831], [2.048, 0.667, 7.799], [3.734, 3.728, 5.866], [1.348, 9.63, 9.741], [0.396, 8.59, 7.582], [4.088, 7.032, 8.276], [5.14, 9.681, 6.747], [4.251, 5.845, 7.188], [3.962, 1.948, 12.453], [5.296, 10.4, 11.948], [7.971, 4.081, 12.379], [0.16, 7.31, 9.759], [0.73, 5.664, 11.619], [7.866, 5.01, 7.477], [4.957, 4.532, 6.55], [5.914, 10.472, 7.948], [8.246, 10.472, 9.19], [1.022, 4.642, 8.44], [4.654, 8.32, 7.486], [8.447, 1.983, 10.823], [6.371, 8.884, 10.081], [7.579, 8.41, 7.777], [7.849, 2.363, 8.216], [8.067, 2.435, 12.312], [9.134, 9.117, 5.705], [9.321, 2.066, 13.3], [1.551, 3.405, 7.528], [7.109, 4.247, 9.854], [1.189, 8.236, 8.93], [7.07, 8.571, 12.606], [10.141, 5.963, 10.448], [4.644, 7.928, 11.779], [7.139, 3.821, 8.296], [3.42, 5.659, 11.704], [9.204, 5.132, 5.334], [2.102, 4.904, 11.18], [6.347, 9.361, 5.671], [3.873, 10.435, 6.074], [2.206, 4.872, 9.54], [5.88, 8.962, 11.62], [7.524, 7.031, 5.59], [6.079, 5.744, 11.703], [1.407, 1.05, 12.614], [2.306, 0.413, 6.216], [2.358, 1.497, 10.246], [7.704, 5.474, 5.928], [7.001, 9.549, 8.772], [0.225, 5.644, 5.721], [2.143, 3.384, 5.986], [7.676, 8.526, 6.152], [5.615, 3.677, 7.767], [6.231, 4.824, 5.522], [2.024, 1.841, 5.482], [4.841, 6.516, 9.582], [10.382, 1.405, 9.136], [0.423, 7.21, 5.265], [0.58, 5.734, 7.315], [1.295, 9.807, 5.55], [1.266, 4.502, 5.157], [0.193, 8.676, 5.99], [4.723, 6.441, 11.191], [7.432, 5.074, 11.185], [8.758, 1.484, 9.312], [8.622, 6.146, 10.943], [5.228, 1.103, 13.015], [2.003, 3.481, 11.88], [2.464, 1.933, 11.818], [8.7, 6.823, 21.02], [9.748, 9.548, 13.538], [6.95, 9.576, 22.794], [5.203, 8.287, 22.414], [5.509, 6.361, 16.893], [1.705, 4.303, 20.831], [3.367, 7.084, 18.939], [3.454, 1.893, 22.853], [-0.116, 5.735, 19.166], [9.99, 2.943, 18.619], [5.086, 0.658, 14.568], [8.707, 3.045, 22.418], [-0.048, 0.459, 21.32], [5.208, 4.295, 20.834], [-0.044, 1.893, 22.847], [-0.052, 1.658, 15.538], [3.666, 5.19, 15.108], [2.663, 2.764, 15.168], [8.701, 8.288, 22.413], [3.382, 1.168, 16.008], [3.448, 9.578, 22.788], [6.952, 7.136, 22.841], [4.32, 7.756, 14.876], [2.35, 10.303, 14.847], [3.916, 9.593, 16.999], [6.118, 8.77, 18.214], [6.952, 5.704, 21.314], [8.245, 5.167, 14.934], [6.791, 0.705, 19.268], [2.021, 1.363, 17.45], [8.531, 1.401, 18.514], [8.441, 5.616, 16.856], [0.538, 0.32, 14.206], [3.449, 7.138, 22.84], [3.452, 4.333, 22.786], [1.682, 2.628, 18.815], [8.366, 8.301, 14.008], [-0.052, 9.579, 22.785], [3.451, 5.706, 21.314], [7.25, 7.252, 17.622], [7.248, 3.113, 18.549], [6.956, 1.891, 22.855], [3.453, 0.459, 21.326], [-0.046, 4.334, 22.782], [4.286, 8.968, 18.902], [5.206, 9.546, 20.836], [1.703, 6.826, 21.016], [5.207, 3.042, 22.421], [1.705, 1.574, 21.032], [1.74, 4.301, 17.602], [5.202, 6.82, 21.024], [8.175, 0.567, 16.855], [1.7, 9.549, 20.83], [8.704, 4.298, 20.831], [1.705, 3.045, 22.416], [5.205, 1.57, 21.039], [1.83, 4.468, 15.609], [-0.254, 0.228, 18.938], [8.703, 1.574, 21.034], [6.954, 0.457, 21.327], [7.393, 8.37, 15.755], [5.084, 1.611, 17.077], [7.234, 5.941, 19.162], [1.701, 8.29, 22.41], [1.248, 8.386, 18.154], [5.294, 2.212, 18.934], [-0.049, 5.708, 21.309], [6.957, 4.332, 22.789], [8.696, 9.549, 20.834], [8.687, 4.567, 18.671], [1.61, 6.324, 18.33], [-0.047, 7.138, 22.836], [4.973, 6.271, 15.283], [0.18, 9.485, 16.118], [2.437, 8.459, 15.923], [8.127, 3.199, 15.29], [9.044, 8.306, 18.004], [-0.149, 9.328, 17.783], [1.573, 6.46, 16.331], [9.206, 6.579, 13.99], [6.264, 10.248, 16.404], [3.556, 3.101, 19.135], [6.441, 5.811, 14.437], [3.805, 0.39, 19.303]]}, "run_times": ["melt and quench of 2 cells with the learned potential PET-MAD, 64 runs (156 atoms): 1,928 to 7,287 s each on 4 vCPUs (AMD EPYC, Intel Xeon).", "r²SCAN relaxation, 128 runs (156 atoms): 80 to 894 s each on 16 vCPUs (AMD EPYC, Intel Xeon).", "HSE06 single point, 4 runs (156 atoms): 507 to 569 s each on 16 vCPUs (AMD EPYC)."]}